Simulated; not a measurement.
{"material": "amorphous SiO₂/largely crystalline HfO₂ with an oxide layer of 50% La and 50% Sm", "family": "dipole layers between amorphous silica and largely crystalline hafnia", "design": {"dopant": "La", "codopant": "Sm", "share": 50}, "added_cations_1e14_per_cm2": {"La": 3.63, "Sm": 3.63}, "method": "Learned potentials made this structure. NEP89 quenched the two films, and PET-MAD relaxed them, and then, with every mass set to 25 u, melted the middle of the stack at 5000 K, held it at 3200 K for 4.5 ps, cooled it to 1400 K in 9 ps and then to 100 K, and relaxed it. r²SCAN in our DFT code at 500 eV (PAW, Γ point, dipole correction) then relaxed it for up to 12 steps, towards 0.12 eV/Å. Atoms tagged 0 stayed where the potentials put them, and those tagged 2 moved as one body. The undoped stacks' and crystalline oxides' values were calculated beforehand in our DFT code, with the same PAW files. A threshold shift is the vacuum step of a blank, which is the same stack with a layer of HfO₂, less this stack's. The learned potential is poor for open 4f shells, so it melted Y in place of Sm, and only the DFT relaxation tells the two apart. There Sm is trivalent, with its 4f electrons held in the core, so their levels are left out of the gap.", "check_against_measurements": "This method missed its check: for six elements, differences between mean shifts were 0.32 V off, where 0.25 was allowed and predicting no change gives 0.44. That supports a large change's direction, and not its size. The other quantities are unchecked. No measured shift was compared for Sm.", "limits": "There is no silicon channel, gate metal or fixed charge, and the layer was put at the interface by hand. The potentials have no explicit long-range electrostatics. PET-MAD's energies favour large dipoles more than r²SCAN's do, so it probably exaggerates differences between layers. The slab's free faces can set its gap. The melt's height is fixed by an assumed volume for each oxide, which the added thickness mostly repeats.", "note": "This is one small glass. Its step scatters from glass to glass by 0.6 to 1.2 V, depending on the layer, so only the mean of many is a prediction. A state's shares are as our DFT code divides it among the atoms, and another division would give other shares.", "caution": "Some of these results are doubtful; see the notes after them.", "zero_of_the_shifts": "The blank only adds HfO₂ to HfO₂, which should shift nothing, yet its vacuum step lies 0.26 ± 0.05 V from that of the stack with no layer, for an unknown cause. So the zero of these shifts is unsure by about that much, and those from the blank were mostly more negative than the measured ones.", "threshold_shift_of_all_cells_V": {"mean": -0.546, "standard_error": 0.072, "cells": 128, "mean_from_the_stack_with_no_layer": -0.282}, "r2SCAN": {"vacuum_step_hafnia_less_silica_eV": -1.369, "slab_gap_eV": 3.654, "highest_filled_state_shares": {"O": 0.94, "Si": 0.02, "Hf": 0.0, "Sm": 0.02, "La": 0.01}, "lowest_empty_state_shares": {"O": 0.4, "Si": 0.0, "Hf": 0.59, "Sm": 0.0, "La": 0.0}, "threshold_shift_V": 0.266, "largest_force_left_eV_per_angstrom": 0.163, "dopants": {"La": {"effective_coordination_number": 5.05, "oxygen_bond_angstrom": 2.416, "share_of_its_oxygens_on_Si": 0.52, "share_of_its_oxygens_on_Hf": 0.48}, "Sm": {"effective_coordination_number": 5.72, "oxygen_bond_angstrom": 2.332, "share_of_its_oxygens_on_Si": 0.39, "share_of_its_oxygens_on_Hf": 0.61}}, "Si_O_Si_bridges": 42, "oxygens_on_one_Si": 12, "O_O_bonds": 0}, "structure_from_the_learned_potentials": {"cell_angstrom": [10.5, 10.5, 29.0], "elements": "O Si O Si O O Si Si O Si O Si O O O O Si O O O O Si Si O O O Si O O O O O Si O O O O Si O O O O Si O O Si Si Si O O O Si O O Si O O O O O O Si Si O O O O O Si Si Si Si O O O O O Hf O Hf O Hf O O O O Hf O O O Hf O O O Hf Hf O O O O O Hf O O O Hf O O O O O Hf Hf Hf Hf Hf Hf O O Hf O O O O Hf Hf O Hf O O Hf O Hf O O O O Hf Hf Hf O O O O Sm O O La O Sm La O O O Sm O O La O Sm O O La O", "tags": "11000111100000111010100001100110101010001001010000001100100111111111110012121112111122121221121111122122122212211212212221221212222211112212121111111111111111111111", "positions_angstrom": [[5.715, 9.532, 12.386], [6.866, 2.738, 11.216], [5.775, 4.204, 5.476], [0.482, 7.724, 6.12], [7.397, 4.171, 7.486], [2.933, 3.483, 9.793], [5.517, 9.326, 10.823], [1.322, 9.1, 12.456], [5.195, 3.073, 11.499], [7.151, 4.893, 6.039], [1.87, 5.605, 8.355], [2.647, 4.184, 8.365], [4.549, 8.046, 6.377], [10.038, 4.964, 7.351], [6.938, 2.644, 9.571], [7.122, 5.531, 10.115], [5.698, 6.261, 9.887], [0.224, 9.252, 5.575], [8.065, 7.751, 9.609], [6.677, 8.81, 7.49], [7.201, 1.314, 11.882], [1.114, 0.074, 6.028], [10.056, 5.0, 5.72], [2.691, 8.866, 8.28], [0.391, 0.531, 7.396], [2.902, 4.05, 12.258], [3.21, 10.138, 14.722], [0.072, 7.45, 7.695], [1.223, 1.496, 5.246], [9.943, 5.89, 9.757], [0.178, 10.21, 11.866], [8.544, 4.627, 5.215], [2.655, 9.497, 9.803], [0.797, 4.043, 5.239], [9.212, 2.528, 19.411], [3.434, 2.932, 5.531], [6.722, 9.929, 9.91], [5.918, 7.465, 7.008], [4.088, 4.281, 7.63], [10.306, 6.548, 5.237], [2.424, 10.025, 13.267], [8.363, 1.619, 7.581], [0.286, 5.98, 8.376], [0.936, 2.261, 11.632], [2.669, 10.062, 6.081], [8.498, 6.377, 10.342], [9.507, 0.617, 8.203], [7.537, 9.067, 8.836], [5.611, 6.534, 8.301], [2.092, 7.518, 6.068], [8.942, 9.605, 8.308], [4.738, 3.371, 6.433], [7.834, 3.767, 11.962], [9.86, 1.146, 9.728], [7.131, 2.637, 7.971], [1.788, 3.089, 7.493], [0.35, 4.268, 13.353], [5.706, 2.26, 7.204], [6.842, 6.506, 6.071], [8.681, 6.59, 11.923], [4.173, 9.888, 10.171], [0.574, 0.929, 10.79], [7.756, 6.346, 13.242], [4.476, 5.388, 10.465], [4.291, 0.827, 14.843], [2.058, 8.57, 11.034], [7.503, 7.906, 13.793], [1.816, 0.376, 9.898], [3.93, 3.953, 10.981], [1.485, 3.283, 12.807], [1.808, 2.898, 5.855], [3.081, 8.616, 6.715], [1.855, 7.715, 16.567], [1.99, 8.927, 23.781], [5.308, 2.578, 19.592], [5.49, 8.925, 23.777], [3.96, 0.172, 18.041], [0.12, 6.567, 19.541], [8.95, 5.338, 20.092], [3.741, 2.528, 23.343], [8.6, 5.689, 14.457], [5.53, 4.049, 18.194], [0.696, 7.968, 13.38], [5.627, 6.996, 15.644], [3.743, 3.997, 21.952], [7.242, 3.996, 21.961], [7.339, 1.534, 19.559], [1.999, 6.484, 23.725], [5.524, 0.117, 20.179], [0.24, 4.0, 21.964], [7.24, 2.523, 23.347], [9.775, 3.524, 16.033], [4.106, 5.597, 17.876], [8.99, 6.483, 23.732], [3.864, 6.554, 19.66], [9.142, 9.27, 18.373], [2.959, 5.593, 15.035], [10.426, 5.793, 17.769], [5.449, 5.274, 20.09], [1.994, 3.676, 23.773], [7.244, 1.271, 21.761], [5.466, 9.317, 18.698], [3.749, 6.525, 21.766], [0.233, 1.274, 21.766], [5.524, 7.83, 20.04], [5.493, 5.114, 22.249], [0.238, 9.246, 21.967], [7.243, 6.524, 21.77], [2.004, 5.832, 20.044], [3.739, 9.245, 21.96], [8.988, 3.674, 23.781], [3.612, 1.404, 19.632], [3.687, 6.872, 16.292], [3.742, 7.776, 23.353], [2.006, 9.355, 17.726], [0.24, 7.779, 23.36], [8.99, 5.115, 22.256], [2.038, 0.014, 20.084], [5.492, 1.231, 23.713], [7.241, 7.776, 23.357], [3.739, 1.27, 21.761], [3.688, 8.166, 18.305], [7.243, 9.243, 21.962], [5.492, 6.481, 23.726], [7.367, 8.068, 15.903], [0.239, 2.527, 23.351], [3.841, 8.64, 14.952], [5.491, 10.359, 22.244], [0.242, 6.526, 21.775], [8.988, 8.926, 23.785], [1.989, 10.362, 22.25], [5.488, 3.673, 23.773], [7.221, 6.632, 19.615], [7.098, 5.377, 18.023], [6.848, 9.852, 15.413], [8.993, 0.094, 20.072], [1.989, 1.235, 23.717], [8.989, 10.363, 22.25], [0.344, 1.354, 19.649], [1.994, 5.116, 22.251], [6.596, 2.693, 14.708], [8.987, 1.232, 23.724], [4.663, 3.099, 16.692], [1.967, 2.439, 19.166], [5.199, 7.692, 13.453], [5.49, 7.663, 10.729], [9.356, 1.303, 14.255], [4.367, 3.423, 14.398], [2.08, 10.329, 15.92], [8.966, 4.17, 17.917], [0.534, 1.694, 15.674], [0.207, 0.282, 17.901], [6.979, 8.102, 17.965], [2.114, 2.481, 14.076], [6.082, 1.303, 16.221], [7.127, 2.721, 17.848], [8.86, 7.82, 19.708], [8.111, 10.293, 13.119], [7.164, 0.1, 18.147], [8.566, 3.396, 13.978], [9.226, 8.485, 16.523], [6.236, 5.827, 13.053], [0.485, 6.234, 15.043], [0.567, 8.444, 18.835]]}, "structure_after_r2SCAN": {"cell_angstrom": [10.5, 10.5, 29.0], "elements": "O Si O Si O O Si Si O Si O Si O O O O Si O O O O Si Si O O O Si O O O O O Si O O O O Si O O O O Si O O Si Si Si O O O Si O O Si O O O O O O Si Si O O O O O Si Si Si Si O O O O O Hf O Hf O Hf O O O O Hf O O O Hf O O O Hf Hf O O O O O Hf O O O Hf O O O O O Hf Hf Hf Hf Hf Hf O O Hf O O O O Hf Hf O Hf O O Hf O Hf O O O O Hf Hf Hf O O O O Sm O O La O Sm La O O O Sm O O La O Sm O O La O", "tags": "11000111100000111010100001100110101010001001010000001100100111111111110012121112111122121221121111122122122212211212212221221212222211112212121111111111111111111111", "positions_angstrom": [[5.473, 9.512, 12.382], [6.783, 2.714, 11.15], [5.775, 4.204, 5.476], [0.482, 7.724, 6.12], [7.397, 4.171, 7.486], [2.947, 3.497, 9.787], [5.485, 9.379, 10.811], [1.442, 9.214, 12.393], [5.19, 3.24, 11.482], [7.151, 4.893, 6.039], [1.87, 5.605, 8.355], [2.647, 4.184, 8.365], [4.549, 8.046, 6.377], [10.038, 4.964, 7.351], [6.843, 2.596, 9.528], [7.084, 5.529, 10.151], [5.688, 6.298, 9.877], [0.224, 9.252, 5.575], [8.072, 7.713, 9.572], [6.677, 8.81, 7.49], [6.785, 1.274, 11.817], [1.114, 0.074, 6.028], [10.056, 5.0, 5.72], [2.691, 8.866, 8.28], [0.391, 0.531, 7.396], [2.897, 4.161, 12.229], [3.423, 10.21, 14.611], [0.072, 7.45, 7.695], [1.223, 1.496, 5.246], [9.938, 5.848, 9.738], [0.29, 10.282, 11.81], [8.544, 4.627, 5.215], [2.722, 9.593, 9.744], [0.797, 4.043, 5.239], [9.476, 2.443, 19.265], [3.434, 2.932, 5.531], [6.813, 9.894, 9.999], [5.918, 7.465, 7.008], [4.088, 4.281, 7.63], [10.306, 6.548, 5.237], [2.509, 10.138, 13.234], [8.363, 1.619, 7.581], [0.286, 5.98, 8.376], [0.959, 2.368, 11.582], [2.669, 10.062, 6.081], [8.496, 6.337, 10.313], [9.507, 0.617, 8.203], [7.537, 9.067, 8.836], [5.611, 6.534, 8.301], [2.092, 7.518, 6.068], [8.942, 9.605, 8.308], [4.738, 3.371, 6.433], [7.96, 3.593, 11.736], [9.881, 1.164, 9.719], [7.131, 2.637, 7.971], [1.788, 3.089, 7.493], [0.402, 4.47, 13.244], [5.706, 2.26, 7.204], [6.842, 6.506, 6.071], [8.787, 6.501, 11.889], [4.268, 9.982, 9.971], [0.637, 1.018, 10.749], [7.84, 6.45, 13.196], [4.415, 5.504, 10.473], [4.464, 0.929, 14.637], [2.212, 8.673, 11.012], [7.411, 7.993, 13.488], [1.885, 0.476, 9.849], [3.901, 4.048, 10.962], [1.492, 3.404, 12.772], [1.808, 2.898, 5.855], [3.081, 8.616, 6.715], [2.116, 7.756, 16.424], [2.274, 8.847, 23.564], [5.566, 2.538, 19.461], [5.774, 8.844, 23.56], [4.343, 0.172, 17.811], [0.41, 6.529, 19.336], [9.246, 5.284, 19.876], [4.025, 2.447, 23.126], [8.684, 6.118, 14.569], [5.771, 4.014, 18.048], [0.826, 8.077, 13.31], [5.869, 7.116, 15.605], [4.027, 3.917, 21.735], [7.527, 3.915, 21.744], [7.614, 1.468, 19.389], [2.283, 6.404, 23.509], [5.814, 0.041, 19.968], [0.524, 3.92, 21.748], [7.524, 2.442, 23.131], [9.993, 3.313, 15.814], [4.349, 5.595, 17.694], [9.274, 6.403, 23.516], [4.132, 6.53, 19.466], [9.369, 9.192, 18.169], [3.459, 5.856, 14.66], [10.731, 5.793, 17.534], [5.713, 5.228, 19.889], [2.278, 3.595, 23.556], [7.529, 1.19, 21.545], [5.79, 9.258, 18.479], [4.033, 6.445, 21.55], [0.517, 1.194, 21.55], [5.838, 7.772, 19.806], [5.777, 5.034, 22.032], [0.522, 9.165, 21.75], [7.528, 6.443, 21.554], [2.284, 5.777, 19.84], [4.023, 9.165, 21.744], [9.273, 3.594, 23.564], [3.909, 1.364, 19.418], [3.968, 6.94, 16.181], [4.026, 7.696, 23.137], [2.265, 9.386, 17.626], [0.524, 7.698, 23.144], [9.275, 5.035, 22.04], [2.34, -0.088, 19.809], [5.776, 1.151, 23.496], [7.525, 7.695, 23.14], [4.024, 1.19, 21.544], [3.942, 8.177, 18.181], [7.527, 9.162, 21.746], [5.776, 6.401, 23.51], [7.687, 8.013, 15.639], [0.523, 2.447, 23.134], [4.087, 8.749, 14.877], [5.776, 10.279, 22.027], [0.527, 6.446, 21.558], [9.273, 8.846, 23.568], [2.273, 10.282, 22.033], [5.772, 3.593, 23.557], [7.516, 6.575, 19.395], [7.338, 5.342, 17.809], [7.279, 9.871, 15.233], [9.288, 0.003, 19.888], [2.273, 1.155, 23.501], [9.273, 10.282, 22.034], [0.609, 1.288, 19.452], [2.278, 5.036, 22.034], [6.685, 2.794, 14.62], [9.271, 1.152, 23.507], [4.797, 3.106, 16.615], [2.239, 2.396, 19.089], [5.049, 7.438, 13.271], [5.499, 7.705, 10.692], [9.31, 1.365, 13.858], [4.485, 3.422, 14.285], [2.357, 10.41, 15.859], [9.249, 4.088, 17.71], [0.485, 1.368, 15.341], [0.421, 0.231, 17.706], [7.365, 8.085, 17.752], [2.086, 2.577, 14.037], [6.253, 1.241, 16.091], [7.345, 2.674, 17.719], [9.146, 7.756, 19.535], [7.976, 10.34, 12.881], [7.493, 0.048, 17.984], [8.654, 3.53, 13.836], [9.574, 8.403, 16.302], [6.456, 5.644, 13.107], [0.648, 6.456, 15.011], [0.824, 8.396, 18.657]]}, "notes_on_the_results": {"known_limit": "Where our DFT code holds a lanthanide's 4f shell in the core, it uses pslibrary's PAW files with an added f projector. That projector was set by agreement with VASP, so a repeat in VASP isn't wholly independent. "}, "run_times": ["melt and quench of 2 cells with the learned potential PET-MAD, 64 runs (164 atoms): 2,513 to 6,662 s each on 4 vCPUs (AMD EPYC, Intel Xeon).", "r²SCAN relaxation in our DFT code, 128 runs (164 atoms): 166 to 1,082 s each on 16 vCPUs (AMD EPYC, Intel Xeon).", "HSE06 single point in our DFT code, 4 runs (164 atoms): 564 to 1,004 s each on 16 vCPUs (AMD EPYC, Intel Xeon)."]}